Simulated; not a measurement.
{"formula": "YMgAg", "space_group": "P-62m", "property": "dilute substitutional solute", "of": {"solute": "Ga"}, "method": {"name": "r²SCAN supercell, relaxed in a fixed cell and corrected for its strain", "program": "dft", "known_error": "In pure non-magnetic metals, plain r²SCAN missed 22 measured heats of solution by 0.13 eV on average and up to 0.5, 32 changes of volume by 0.6 Å³ and up to 3.8, with transition metals' the worst, and 18 bindings with a vacancy by 0.07 eV and up to 0.2, and all three heats at saturation were 0.3 to 0.7 eV too high; no compound was checked."}, "notes": ["One atom of Ga took the place of one of Ag or Mg or Y in a supercell of 54 atoms that repeats every 11.3 Å, and the atoms were relaxed in the fixed cell. Each of four unlike sites was calculated.", "An element's sites are numbered in the order in which the structure lists them."], "structure": {"cell": {"a": 7.633, "c": 4.187}, "sites": [["Y", "3f", 0.4136, 0, 0], ["Mg", "3g", 0.7563, 0, 0.5], ["Ag", "1a", 0, 0, 0], ["Ag", "2d", "1/3", "2/3", 0.5]], "relaxed_in": "r²SCAN", "starting_structure": "a measured one from the Crystallography Open Database"}, "values": {"replaces": "Ag", "site": ["Ag", "2d", "1/3", "2/3", 0.5], "heat_of_solution_from_its_element_eV": -1.55, "chemical_potential_of_the_replaced_atom_for_that_heat_from_its_element_eV": -0.63, "heat_of_solution_at_saturation_eV": 0.12, "change_of_volume_Å3_per_solute_atom": -2.6}, "ground_state": {"method": "r²SCAN", "program": "dft", "energy_above_hull_meV_per_atom": 0, "magnetic_order": "none"}, "notes_on_the_results": {"notes": ["Its heat of solution on Ag2 is −1.55 eV, counted from α-Ga (space group Cmce), so dissolving it gives off heat. That is for the growth of the host that favours the solute most, with a chemical potential, counted from the element at 0 K, of −0.63 eV for Ag, in equilibrium with solid YMg from the Materials Project. The heat would be −1.20 eV on Ag1, −0.84 eV on Mg and 0.67 eV on Y, in the growth that favours each. So those differences needn't be site preferences. The Ga prefers the site of Ag2 to that of Mg by 0.71 eV where the host is grown poorest in Ag, the site of Ag2 to that of Mg by 0.73 eV where it is poorest in Mg, and the site of Ag2 to that of Mg by 0.51 eV where it is poorest in Y. At saturation the heat on Ag2 is 0.12 eV, with chemical potentials, counted from the elements at 0 K, of −1.36 eV for Ga and −0.32 eV for Ag, in equilibrium with solid Y₃Mg₃AgGa₂ from OQMD. That heat depends on how stable solid Y₃Mg₃AgGa₂ really is, for which only a predicted structure was used. The higher the heat at saturation, the less dissolves.", "With the Ga on Ag2, relaxing moves the nearest atoms: 3 Mg by 0.04 Å inwards; 6 Y by 0.01 Å inwards. The Ga stays on the site, and as nearest neighbours has 3 Mg at 2.90 Å and 6 Y at 3.10 Å. By the cell's stress and the host's bulk modulus, each atom of Ga would shrink the crystal by 2.6 Å³, or 11% of a mean atom's volume. This state has no moments, and no run started with one on the solute.", "On Ag1 the Ga would change the volume by −1.5 Å³, and has 6 Mg at 2.80 Å and 3 Y at 3.13 Å. On Mg it would change the volume by −8.7 Å³, and has 4 Ag at 2.77 to 2.93 Å, 2 Y at 3.22 Å and 2 Mg at 3.24 Å. On Y it would change the volume by −13.8 Å³, and has 5 Ag at 2.98 to 3.05 Å and 6 Mg at 3.31 to 3.33 Å.", "No site between the atoms was calculated. Each cell was relaxed again after the Ga had been pushed 0.3 Å off its place, so that no symmetry could hold it. That gained no more than 0.02 eV. A lower form may still have been missed. Zero-point motion and the entropy of vibrations are left out."]}, "run_times": {"this_property": ["Choice of a supercell: 4 s on 16 vCPUs (AMD EPYC).", "r²SCAN single point, 3 runs (9 atoms, 750 k-points): 35 to 39 s each on 4 vCPUs (AMD EPYC), summing to 1.8 min.", "r²SCAN single point, 8 runs (54 atoms): from 67 s (5×5×5 k-mesh) to 4.8 min (3×3×3 k-mesh, spin-polarised) on 16 vCPUs (AMD EPYC), summing to 20 min.", "r²SCAN relaxation in a fixed cell, 12 runs (54 atoms, 3×3×3 k-mesh): from 34 s (4 steps) to 1.9 min (5 steps) on 16 vCPUs (AMD EPYC), summing to 14 min.", "Together these used 9.2 vCPU-hours.", "Its runs, timed or not, include those on the perfect crystal, but not any shared ones behind its elements' energies and its competing phases."]}}